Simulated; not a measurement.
{"formula": "Ac2ZnFeO6", "space_group": "C2/m", "property": "electric field gradients and quadrupole couplings", "method": {"name": "r²SCAN+U (U = 2.5 eV on Fe)", "program": "dft", "known_error": "In our tests on 74 crystals, none a known magnet or with a U, 83 quadrupole couplings lay typically 10% from the measured ones, but small ones can be far off, and in four salts with nearly degenerate d orbitals Fe's Mössbauer splittings were mostly 1.6 to 3 times too large."}, "notes": ["The gradients are for atoms at rest. Vzz is the tensor's principal value of largest size. A coupling is the size of eQVzz/h, for the isotope's tabulated quadrupole moment Q (Stone, IAEA, INDC(NDS)-0833, 2021). A site's number counts its element's sites in the structure's order.", "We haven't compared a gradient at Ac with measurement, so the known error doesn't cover it.", "The gradients are those of the magnetic state, whose order, uneven filling of the orbitals or slight distortion can give a site a gradient or an asymmetry that the structure's symmetry forbids. Where it makes a site's atoms differ, the largest is given. An NQR line leaves out the hyperfine field of that order, which would split it.", "The values leave out spin–orbit coupling.", "The remaining notes are on the crystal's structure and ground state.", "r²SCAN+U can choose the wrong magnetic order, or give one to a crystal that really has none."], "caution": "Some of these results are doubtful; see the notes after them.", "structure": {"cell": {"a": 9.72, "b": 5.599, "c": 5.644, "beta": 125.45}, "sites": [["Zn", "2a", 0, 0, 0], ["Fe", "2d", 0, 0.5, 0.5], ["Ac", "4i", 0.25, 0, 0.7488], ["O", "4i", 0.256, 0, 0.2137], ["O", "8j", 0.022, 0.2552, 0.2783]], "relaxed_in": "r²SCAN+U (U = 2.5 eV on Fe)", "starting_structure": "a calculated one from the Alexandria database"}, "values": {"sites": {"Zn": {"Vzz_1e21_V_per_m2": 0.25, "asymmetry": 0.54, "Vzz_axis": "along b", "isotope": "67Zn", "quadrupole_coupling_size_MHz": 0.751, "highest_NQR_line_MHz": 0.214}, "Fe": {"Vzz_1e21_V_per_m2": 0.23, "asymmetry": 0.42}, "Ac": {"Vzz_1e21_V_per_m2": -6.86, "asymmetry": 0.94}, "O1": {"Vzz_1e21_V_per_m2": 7.55, "asymmetry": 0.1, "isotope": "17O", "quadrupole_coupling_size_MHz": 4.67, "highest_NQR_line_MHz": 1.4}, "O2": {"Vzz_1e21_V_per_m2": 7.52, "asymmetry": 0.02, "isotope": "17O", "quadrupole_coupling_size_MHz": 4.65, "highest_NQR_line_MHz": 1.4}}}, "ground_state": {"method": "r²SCAN+U", "program": "dft", "energy_above_hull_meV_per_atom": 0, "magnetic_order": "ferromagnetic"}, "notes_on_the_results": {"notes": ["At Zn, a coarser mesh of k-points changes the gradient by 15%.", "At Fe, Ac, O1 and O2, a coarser mesh of k-points may change the gradient by up to a quarter, or by 0.04 × 10²¹ V/m² where it is small.", "Where the asymmetry is near 1, Vzz's sign and axis say little.", "The remaining notes are on the crystal's structure and ground state.", "The electrons with a U may settle in several states, and this is the lowest that a search found in this cell.", "The crystal comes out as a metal with its U, which suits insulators: a U favours moments, and an order of charges or orbitals that would open a gap can be missed."]}, "run_times": {"this_property": ["r²SCAN+U single point with electric field gradients, 2 runs (10 atoms, spin-polarised): 1.7 min (1,584 k-points) and 3.6 min (15×15×15 k-mesh) on 16 vCPUs (Intel Xeon)."]}}